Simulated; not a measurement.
{"formula": "AsP", "space_group": "C2/m", "property": "point defect", "of": {"defect": "Ge on P's site"}, "method": {"name": "r²SCAN+rVV10 supercell at one k-point, searched from several starting structures in PBEsol, corrected for its size, and set against HSE06's band edges", "program": "VASP 6.6.1, with our DFT code for the band edges and the permittivity, and pydefect 0.10.1 for the correction", "known_error": "Twenty-four acceptors' levels were 0.26 eV from measured ones on average, and mostly too deep; formation energies were 0.5 eV off for Schottky and Frenkel pairs, nearly all in halides, and a like calculation of neutral oxygen vacancies was 0.8 eV off; those tests had no host whose gap r²SCAN closes."}, "notes": ["Charges from +1 to −3 were calculated, in a supercell of 48 atoms whose images lie 11.0 Å apart. There, at one mean-value k-point, away from Γ, VASP relaxed 13 defect structures with PBEsol, and then, with r²SCAN+rVV10, the best at each charge that the defect held. A relaxation stops, often at its first step in the second functional, once it is predicted to gain under 4 meV more in the first or 8 meV in the second, and that gain is counted. One that runs out of steps may have up to 50 meV left. The size correction (after Kumagai and Oba) uses a static permittivity of 5.8 to 10.9 by axis, from our DFT code's perturbation theory with r²SCAN. That functional gives this crystal next to no gap, so the permittivity is a rough one, from a coarse k-mesh that avoids the points of high symmetry, and with the response to a field in HSE06."], "caution": "Some of these results are doubtful; see the notes after them.", "values": {"host_band_gap_eV": 0.27, "stable_charges": [1, 0], "further_charges_may_be_stable": true, "transition_levels": [{"charges": "+1/0", "above_valence_band_eV": 0.07, "below_conduction_band_eV": 0.2}], "formation_energy_with_fermi_level_at_valence_band_top_eV": {"+1": 0.15, "0": 0.22, "-1": 0.55}, "formation_energy_with_fermi_level_in_mid_gap_eV": 0.22, "growth_for_these_energies": {"favours_the_defect": "most", "chemical_potentials_from_elements_at_0_K_eV": {"Ge": -0.18, "P": 0.0}, "in_equilibrium_with": ["the phases into which the crystal would decompose, in its place", "elemental As", "elemental P", "solid GeAs₂ from the Materials Project"]}, "unpaired_electrons": {"+1": 0, "0": 1}}, "structure": {"cell": {"a": 10.958, "b": 3.417, "c": 5.94, "beta": 122.3}, "sites": [["As", "4i", 0.1722, 0, 0.338], ["P", "4i", 0.3127, 0, 0.143]], "relaxed_in": "r²SCAN+rVV10", "starting_structure": "a calculated one from the Alexandria database"}, "ground_state": {"method": "r²SCAN+rVV10", "program": "our DFT code", "energy_above_hull_meV_per_atom": 56, "magnetic_order": "none"}, "notes_on_the_results": {"notes": ["Aligned by the mean electrostatic potential, HSE06's valence-band top lies 0.17 eV below r²SCAN+rVV10's, and its conduction-band bottom 0.20 eV above r²SCAN+rVV10's, whose bands overlap by 0.10 eV with the supercell's settings. Since its bands meet or nearly do, r²SCAN+rVV10's edges needn't be the same states as HSE06's, so whatever rests on them is rough. Unless it is said below, a deep level stays put while those edges move, so its depth changes by that edge's shift.", "No negative state was found to be stable in the gap (though the crossing (0/−1) lies only 0.06 eV inside the conduction band).", "At a charge of 0, with one unpaired electron, it has 2 P at 2.45 Å and 1 As at 2.51 Å, where P had 2 P at 2.28 Å and 1 As at 2.37 Å, and lies 0.3 Å off the site. At a charge of +1, it has 2 P at 2.43 Å and 1 As at 2.49 Å, where P had 2 P at 2.28 Å and 1 As at 2.37 Å, and lies 0.3 Å off the site.", "These energies put the crystal 56 meV per atom above its competing phases of other formulas, so it is taken as level with them, which narrows the chemical potentials' range or fixes them.", "No growth is in equilibrium with so unstable a crystal. Its own atoms' chemical potentials are on average 0.06 eV higher than those that are used, and one element's may be many times that, which would shift the formation energies, but not the levels.", "The level (+1/0) lies inside r²SCAN's own valence band, and would leave the gap if it moved with that edge to HSE06's. The level (+1/0) lies so near the valence-band top that the charge +1 may not be stable. By a count of its electrons this Ge is a single acceptor, with a closed shell at a charge of −1. That misses being stable by no more than this method can err, so it may well be stable. Only the nearest neighbours are listed, so longer bonds may be left out.", "The remaining notes are on the crystal's structure and ground state.", "Another structure of this formula, one from the Materials Project in space group C2/m too but with its atoms arranged differently, lies 31 meV per atom below the crystal.", "The ground state's bands, in r²SCAN+rVV10, touch or overlap only slightly, and that functional can close a real gap."]}, "run_times": {"this_property": ["Our DFT code, r²SCAN single point, 2 runs (4 atoms): 4 s (108 k-points) and 8 s (384 k-points) on 4 vCPUs (AMD EPYC).", "Our DFT code, r²SCAN single point (4 atoms, 2,304 k-points): 10 s on 16 vCPUs (AMD EPYC).", "Our DFT code, r²SCAN single point with band energies, 2 runs (4 atoms, 560 k-points): 8 s (bands at 614 k-points) and 15 s (bands at 2,242 k-points) on 16 vCPUs (AMD EPYC).", "Our DFT code, r²SCAN single point with band energies, 3 runs (4 atoms): from 7 s (225 k-points, bands at 4 k-points) to 11 s (560 k-points, bands at 30 k-points) on 4 vCPUs, summing to 27 s.", "Our DFT code, HSE06 single point with band energies, 4 runs (4 atoms, 189 k-points): from 63 s (bands at 5 k-points) to 99 s (bands at 11 k-points) on 16 vCPUs (Intel Xeon), summing to 5.5 min.", "Our DFT code, r²SCAN DFPT permittivity and Born charges with their ground state (4 atoms, 108 k-points): 3.5 min on 4 vCPUs (Intel Xeon).", "Our DFT code, HSE06 DFPT permittivity and Born charges with their ground state (4 atoms, 108 k-points): 27 min on 16 vCPUs (Intel Xeon).", "Our DFT code, r²SCAN DFPT Γ-point phonons with their ground state (4 atoms, 108 k-points): 15 s on 16 vCPUs (Intel Xeon).", "pydefect, finite-size charge corrections, 13 runs: 2 to 3 s each on 4 vCPUs (AMD EPYC), summing to 28 s.", "Its runs, timed or not, include those on the perfect crystal, and any on an element, but not those behind its hull of competing phases."]}}